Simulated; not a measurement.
{"formula": "TaVO5", "space_group": "P4/n", "property": "Seebeck coefficient against doping and temperature", "of": {"carriers": "electrons"}, "method": {"name": "Boltzmann equation at a constant relaxation time, on r²SCAN's bands with spin–orbit coupling", "program": "The DFT code and BoltzTraP2 26.3.1", "known_error": "In our only tests with gaps over 1 eV in r²SCAN, on three oxides and TiCoSb, whose gaps reach 2.2 eV, it fell short of all 14 measured coefficients, typically by a third."}, "notes": ["BoltzTraP2 interpolated the bands from 210 k-points that symmetry leaves distinct, and misses further points near the edges by about 1 meV.", "Each mass is that of one parabolic band with as many electrons and the same conductivity or Seebeck coefficient.", "While one sign of carrier conducts, the coefficient depends on how the relaxation time changes with energy, and not on its length. The second set of values has scattering in proportion to the density of states, which in doped crystals missed measurements by more, nearly always falling short, and sometimes had the wrong sign.", "The highest power factor is sought among the dopings of 10¹⁷ to 10²¹ per cm³ that give the coefficient the carriers' own sign, and leave the Fermi level within 0.5 eV of the gap.", "Doping only moves the Fermi level in the static crystal's bands, which is crude at 10²¹ per cm³. Phonon drag and polarons are left out, and whether the crystal can be so doped or so heated isn't calculated.", "The remaining notes are on the crystal's structure and ground state.", "In our tests on thirteen oxides of pentavalent V, the gap in r²SCAN was from 13% narrower than the measured one to 30% wider, and more often wider."], "caution": "Some of these results are doubtful; see the notes after them.", "values": {"net_doping_per_cm3": [1e+18, 1e+19, 1e+20, 1e+21], "seebeck_coefficient_microvolt_per_K": {"300 K": [-574, -377, -192, -52], "600 K": [-664, -466, -271, -95], "900 K": [-709, -511, -314, -127]}, "seebeck_coefficient_with_scattering_by_density_of_states_microvolt_per_K": {"300 K": [-515, -319, -142, -46], "600 K": [-618, -420, -231, -78], "900 K": [-671, -473, -278, -99]}, "seebeck_coefficient_by_axis_microvolt_per_K": {"a": {"300 K": [-575, -378, -192, -52], "600 K": [-665, -467, -272, -95], "900 K": [-709, -510, -313, -125]}, "c": {"300 K": [-542, -344, -154, -20], "600 K": [-617, -420, -225, -103], "900 K": [-718, -521, -331, -234]}}, "conductivity_over_relaxation_time_1e18_per_ohm_m_s": {"300 K": [0.027, 0.27, 2.7, 25], "600 K": [0.026, 0.26, 2.6, 24], "900 K": [0.025, 0.25, 2.5, 23]}, "conductivity_over_relaxation_time_by_axis_1e18_per_ohm_m_s": {"a": {"300 K": [0.039, 0.39, 3.9, 37], "600 K": [0.038, 0.38, 3.8, 36], "900 K": [0.037, 0.37, 3.6, 35]}, "c": {"300 K": [0.0022, 0.021, 0.19, 0.76], "600 K": [0.0015, 0.015, 0.14, 0.8], "900 K": [0.0013, 0.013, 0.12, 1.1]}}, "fermi_level_above_the_conduction_band_bottom_eV": {"300 K": [-0.1, -0.04, 0.03, 0.18], "600 K": [-0.27, -0.15, -0.02, 0.18], "900 K": [-0.45, -0.27, -0.09, 0.16]}, "conductivity_mass_in_electron_masses": {"300 K": [1.1, 1.1, 1.1, 1.1], "600 K": [1.1, 1.1, 1.1, 1.2], "900 K": [1.1, 1.1, 1.1, 1.2]}, "seebeck_mass_in_electron_masses": {"300 K": [1.9, 1.9, 1.9, 1.8], "600 K": [1.9, 1.9, 1.9, 1.7], "900 K": [1.8, 1.8, 1.8, 1.6]}, "highest_power_factor_over_relaxation_time_1e10_W_per_m_K2_s": {"300 K": 11, "600 K": 26, "900 K": 40}, "doping_at_that_power_factor_per_cm3": {"300 K": 3e+20, "600 K": 4e+20, "900 K": 6e+20}, "seebeck_coefficient_at_that_power_factor_microvolt_per_K": {"300 K": -124, "600 K": -155, "900 K": -162}, "gap_of_these_bands_eV": 2.3}, "structure": {"origin_choice": 2, "cell": {"a": 6.749, "c": 3.989}, "sites": [["Ta", "2c", 0.25, 0.25, 0.2886], ["V", "2a", 0.25, 0.75, 0], ["O", "2c", 0.25, 0.25, 0.7442], ["O", "8g", 0.0417, 0.719, 0.7636]], "relaxed_in": "r²SCAN", "starting_structure": "a calculated one from the Open Quantum Materials Database"}, "ground_state": {"method": "r²SCAN", "program": "dft", "energy_above_hull_meV_per_atom": 26, "magnetic_order": "none"}, "notes_on_the_results": {"notes": ["The bands have a gap of 2.30 eV, against a gap of 2.30 eV without spin–orbit coupling.", "Within 0.3 eV of their bottom, the conduction bands have minima at Γ (one valley).", "The values without an axis are for grains of all orientations side by side. It can conduct under 5% as well along c as it does at best, so the coefficient there is of little use.", "The remaining notes are on the crystal's structure and ground state.", "The crystal lies 26 meV per atom above another structure of this formula, a measured one (COD 1001386) in space group Pnma."]}, "run_times": {"this_property": ["r²SCAN+SOC single point with band energies, 3 runs (14 atoms, 48 k-points): from 11 s (bands at 36 k-points) to 35 s (bands at 144 k-points) on 16 vCPUs (Intel Xeon), summing to 63 s.", "BoltzTraP2, band interpolation and Boltzmann transport (14 atoms, 14 bands, 210 irreducible k-points): 5 s on 4 vCPUs (AMD EPYC).", "BoltzTraP2, band interpolation and search for valleys (14 atoms, 14 bands, 210 irreducible k-points): 3 s on 4 vCPUs (AMD EPYC).", "Together these used 17 vCPU-minutes."]}}